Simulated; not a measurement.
{"series": "the dangling bond left at site 107 in a stack of SiO₂ on relaxed Si₀.₅Ge₀.₅(001), and in stacks of the same bonding, by the channel's share of Ge", "what_changes": "the channel's share of Ge", "about": "These values are gathered from the members' own records, and the series may have further members that aren't given here. A pair of members is compared in the methods that have both. The methods disagree on it if two put it in opposite orders, each by more than any stated margin, and it's otherwise too close to tell if one is within that margin. Signs are counted likewise. A percentage is null where the mean size is within the margin. Agreement between methods doesn't show that they're right.", "quantities": [{"quantity": "the level +1/0, in eV over the valence edge that each member names", "methods_and_checks": [{"for": ["25%: a dangling bond on Ge, backed by two Si and one Ge, 1.4 Å into the Si₀.₇₅Ge₀.₂₅ from interface 1, relaxed Si₀.₇₅Ge₀.₂₅(001) under SiO₂ (at H107), from the valence edge of Si₀.₇₅Ge₀.₂₅"], "about": "Plane-wave PAW DFT, with waves that fade out about a cutoff of 510 eV and end at 561, the one k-point (¼, ¼, ¼) and 0.01 eV of Gaussian smearing. The meta-GGA r²SCAN and the screened hybrid HSE06 each relaxed all the atoms, at a fixed lattice. Each cell is a periodic stack of 200 to 350 atoms or so, and a charge's images are corrected for in a model of layered dielectrics. Each charge has the lowest form that a search found near that site with the charge kept at the defect. Where a level lies outside the stack's gap, one of its charges is only metastable, and may lie several eV over a form that gives its carrier to the bands. A layer's band edges are calculated apart, in the same functional on a k-mesh, and lined up by the potential at its inner atoms. They are the bulk material's, and lack a thin layer's confinement, though a monolayer's are those of the lone sheet. A crystal's have r²SCAN's shift from spin–orbit coupling, which nothing else has, and a glass's lie in the tails of its bands. Against 10 measured levels of dangling bonds at Si and SiC under SiO₂, HSE06 was 0.58 eV off on average (28% of the gap). That failed our check, as it did no better between like cases than predicting no change. On Si its +1/0 levels were on average 0.31 eV too low (28%), and its 0/−1 levels 0.13 eV too high (12%). On SiC those of a C adatom over a second-layer C, which may not be the measured centre, were 2.01 eV too high (62%). Against 46 measured levels of main-group defects in bulk crystals, placed in the middle of such stacks' channels, HSE06 gave a value for 43, and was 0.13 eV off on average (7% of the gap). That missed our marks, but beat predicting no change between like cases. Against 24 measured levels of transition metals placed likewise, HSE06 was 0.18 eV off on average (13% of the gap). That passed our check. Against 9 measured levels in insulators, which are less surely assigned, HSE06 gave a value for 7, and was 0.54 eV off on average (8% of the insulator's calculated gap), mostly too low. That missed our marks, but beat predicting no change between like cases. Against 36 measured valence offsets at insulators, HSE06 was 0.73 eV off on average (36% of their size), mostly too low. That missed our marks, but beat predicting no change between like cases. HSE06's isotropic hyperfine couplings were a median of 22% from 9 measured ones. That missed our marks, but beat predicting no change between like cases. On SiO₂ on relaxed Si₀.₇₅Ge₀.₂₅(001): The alloy's order has two planes of pure Si and two of half Ge in turn, which a trend with depth will follow."}, {"for": ["50%: a dangling bond on Ge, backed by two Si and one Ge, 1.4 Å into the Si₀.₅Ge₀.₅ from interface 1, relaxed Si₀.₅Ge₀.₅(001) under SiO₂ (at H107), from the valence edge of Si₀.₅Ge₀.₅"], "about": "Plane-wave PAW DFT, with waves that fade out about a cutoff of 510 eV and end at 561, the one k-point (¼, ¼, ¼) and 0.01 eV of Gaussian smearing. The meta-GGA r²SCAN and the screened hybrid HSE06 each relaxed all the atoms, at a fixed lattice. Each cell is a periodic stack of 200 to 350 atoms or so, and a charge's images are corrected for in a model of layered dielectrics. Each charge has the lowest form that a search found near that site with the charge kept at the defect. Where a level lies outside the stack's gap, one of its charges is only metastable, and may lie several eV over a form that gives its carrier to the bands. A layer's band edges are calculated apart, in the same functional on a k-mesh, and lined up by the potential at its inner atoms. They are the bulk material's, and lack a thin layer's confinement, though a monolayer's are those of the lone sheet. A crystal's have r²SCAN's shift from spin–orbit coupling, which nothing else has, and a glass's lie in the tails of its bands. Against 10 measured levels of dangling bonds at Si and SiC under SiO₂, HSE06 was 0.58 eV off on average (28% of the gap). That failed our check, as it did no better between like cases than predicting no change. On Si its +1/0 levels were on average 0.31 eV too low (28%), and its 0/−1 levels 0.13 eV too high (12%). On SiC those of a C adatom over a second-layer C, which may not be the measured centre, were 2.01 eV too high (62%). Against 46 measured levels of main-group defects in bulk crystals, placed in the middle of such stacks' channels, HSE06 gave a value for 43, and was 0.13 eV off on average (7% of the gap). That missed our marks, but beat predicting no change between like cases. Against 24 measured levels of transition metals placed likewise, HSE06 was 0.18 eV off on average (13% of the gap). That passed our check. Against 9 measured levels in insulators, which are less surely assigned, HSE06 gave a value for 7, and was 0.54 eV off on average (8% of the insulator's calculated gap), mostly too low. That missed our marks, but beat predicting no change between like cases. Against 36 measured valence offsets at insulators, HSE06 was 0.73 eV off on average (36% of their size), mostly too low. That missed our marks, but beat predicting no change between like cases. HSE06's isotropic hyperfine couplings were a median of 22% from 9 measured ones. That missed our marks, but beat predicting no change between like cases."}, {"for": ["75%: a dangling bond on Ge, backed by two Si and one Ge, 1.4 Å into the Si₀.₂₅Ge₀.₇₅ from interface 1, relaxed Si₀.₂₅Ge₀.₇₅(001) under SiO₂ (at H107), from the valence edge of Si₀.₂₅Ge₀.₇₅"], "about": "Plane-wave PAW DFT, with waves that fade out about a cutoff of 510 eV and end at 561, the one k-point (¼, ¼, ¼) and 0.01 eV of Gaussian smearing. The meta-GGA r²SCAN and the screened hybrid HSE06 each relaxed all the atoms, at a fixed lattice. Each cell is a periodic stack of 200 to 350 atoms or so, and a charge's images are corrected for in a model of layered dielectrics. Each charge has the lowest form that a search found near that site with the charge kept at the defect. Where a level lies outside the stack's gap, one of its charges is only metastable, and may lie several eV over a form that gives its carrier to the bands. A layer's band edges are calculated apart, in the same functional on a k-mesh, and lined up by the potential at its inner atoms. They are the bulk material's, and lack a thin layer's confinement, though a monolayer's are those of the lone sheet. A crystal's have r²SCAN's shift from spin–orbit coupling, which nothing else has, and a glass's lie in the tails of its bands. Against 10 measured levels of dangling bonds at Si and SiC under SiO₂, HSE06 was 0.58 eV off on average (28% of the gap). That failed our check, as it did no better between like cases than predicting no change. On Si its +1/0 levels were on average 0.31 eV too low (28%), and its 0/−1 levels 0.13 eV too high (12%). On SiC those of a C adatom over a second-layer C, which may not be the measured centre, were 2.01 eV too high (62%). Against 46 measured levels of main-group defects in bulk crystals, placed in the middle of such stacks' channels, HSE06 gave a value for 43, and was 0.13 eV off on average (7% of the gap). That missed our marks, but beat predicting no change between like cases. Against 24 measured levels of transition metals placed likewise, HSE06 was 0.18 eV off on average (13% of the gap). That passed our check. Against 9 measured levels in insulators, which are less surely assigned, HSE06 gave a value for 7, and was 0.54 eV off on average (8% of the insulator's calculated gap), mostly too low. That missed our marks, but beat predicting no change between like cases. Against 36 measured valence offsets at insulators, HSE06 was 0.73 eV off on average (36% of their size), mostly too low. That missed our marks, but beat predicting no change between like cases. HSE06's isotropic hyperfine couplings were a median of 22% from 9 measured ones. That missed our marks, but beat predicting no change between like cases. On SiO₂ on relaxed Si₀.₂₅Ge₀.₇₅(001): The alloy's order has two planes of pure Ge and two of half Ge in turn, which a trend with depth will follow."}], "members": [{"member": "25%: a dangling bond on Ge, backed by two Si and one Ge, 1.4 Å into the Si₀.₇₅Ge₀.₂₅ from interface 1, relaxed Si₀.₇₅Ge₀.₂₅(001) under SiO₂ (at H107), from the valence edge of Si₀.₇₅Ge₀.₂₅", "HSE06": 0.16, "HISS": 0.28, "TASK": -0.13, "r²SCAN": -0.11}, {"member": "50%: a dangling bond on Ge, backed by two Si and one Ge, 1.4 Å into the Si₀.₅Ge₀.₅ from interface 1, relaxed Si₀.₅Ge₀.₅(001) under SiO₂ (at H107), from the valence edge of Si₀.₅Ge₀.₅", "HSE06": 0.03, "HISS": 0.14, "TASK": -0.24, "r²SCAN": -0.22}, {"member": "75%: a dangling bond on Ge, backed by two Si and one Ge, 1.4 Å into the Si₀.₂₅Ge₀.₇₅ from interface 1, relaxed Si₀.₂₅Ge₀.₇₅(001) under SiO₂ (at H107), from the valence edge of Si₀.₂₅Ge₀.₇₅", "HSE06": -0.04, "HISS": 0.05, "TASK": -0.32, "r²SCAN": -0.28}], "agreement": {"margin": 0.05, "HISS against HSE06": {"on_each_member's_sign": {"agree": 1, "disagree": 0, "too_close_to_tell": 2}, "on_each_pair's_order": {"agree": 3, "disagree": 0}, "mean_difference": 0.107, "mean_absolute_difference_as_percent_of_the_mean_size": 139.1, "mean_absolute_difference_in_changes_between_members_as_percent_of_their_mean_size": 15.0}, "TASK against HSE06": {"on_each_member's_sign": {"agree": 0, "disagree": 1, "too_close_to_tell": 2}, "on_each_pair's_order": {"agree": 3, "disagree": 0}, "mean_difference": -0.28, "mean_absolute_difference_as_percent_of_the_mean_size": 365.2, "mean_absolute_difference_in_changes_between_members_as_percent_of_their_mean_size": 10.0}, "r²SCAN against HSE06": {"on_each_member's_sign": {"agree": 0, "disagree": 1, "too_close_to_tell": 2}, "on_each_pair's_order": {"agree": 3, "disagree": 0}, "mean_difference": -0.253, "mean_absolute_difference_as_percent_of_the_mean_size": 330.4, "mean_absolute_difference_in_changes_between_members_as_percent_of_their_mean_size": 15.0}}}, {"quantity": "the level 0/−1, in eV over the valence edge that each member names", "methods_and_checks": [{"for": ["25%: a dangling bond on Ge, backed by two Si and one Ge, 1.4 Å into the Si₀.₇₅Ge₀.₂₅ from interface 1, relaxed Si₀.₇₅Ge₀.₂₅(001) under SiO₂ (at H107), from the valence edge of Si₀.₇₅Ge₀.₂₅"], "about": "Plane-wave PAW DFT, with waves that fade out about a cutoff of 510 eV and end at 561, the one k-point (¼, ¼, ¼) and 0.01 eV of Gaussian smearing. The meta-GGA r²SCAN and the screened hybrid HSE06 each relaxed all the atoms, at a fixed lattice. Each cell is a periodic stack of 200 to 350 atoms or so, and a charge's images are corrected for in a model of layered dielectrics. Each charge has the lowest form that a search found near that site with the charge kept at the defect. Where a level lies outside the stack's gap, one of its charges is only metastable, and may lie several eV over a form that gives its carrier to the bands. A layer's band edges are calculated apart, in the same functional on a k-mesh, and lined up by the potential at its inner atoms. They are the bulk material's, and lack a thin layer's confinement, though a monolayer's are those of the lone sheet. A crystal's have r²SCAN's shift from spin–orbit coupling, which nothing else has, and a glass's lie in the tails of its bands. Against 10 measured levels of dangling bonds at Si and SiC under SiO₂, HSE06 was 0.58 eV off on average (28% of the gap). That failed our check, as it did no better between like cases than predicting no change. On Si its +1/0 levels were on average 0.31 eV too low (28%), and its 0/−1 levels 0.13 eV too high (12%). On SiC those of a C adatom over a second-layer C, which may not be the measured centre, were 2.01 eV too high (62%). Against 46 measured levels of main-group defects in bulk crystals, placed in the middle of such stacks' channels, HSE06 gave a value for 43, and was 0.13 eV off on average (7% of the gap). That missed our marks, but beat predicting no change between like cases. Against 24 measured levels of transition metals placed likewise, HSE06 was 0.18 eV off on average (13% of the gap). That passed our check. Against 9 measured levels in insulators, which are less surely assigned, HSE06 gave a value for 7, and was 0.54 eV off on average (8% of the insulator's calculated gap), mostly too low. That missed our marks, but beat predicting no change between like cases. Against 36 measured valence offsets at insulators, HSE06 was 0.73 eV off on average (36% of their size), mostly too low. That missed our marks, but beat predicting no change between like cases. HSE06's isotropic hyperfine couplings were a median of 22% from 9 measured ones. That missed our marks, but beat predicting no change between like cases. On SiO₂ on relaxed Si₀.₇₅Ge₀.₂₅(001): The alloy's order has two planes of pure Si and two of half Ge in turn, which a trend with depth will follow."}, {"for": ["50%: a dangling bond on Ge, backed by two Si and one Ge, 1.4 Å into the Si₀.₅Ge₀.₅ from interface 1, relaxed Si₀.₅Ge₀.₅(001) under SiO₂ (at H107), from the valence edge of Si₀.₅Ge₀.₅"], "about": "Plane-wave PAW DFT, with waves that fade out about a cutoff of 510 eV and end at 561, the one k-point (¼, ¼, ¼) and 0.01 eV of Gaussian smearing. The meta-GGA r²SCAN and the screened hybrid HSE06 each relaxed all the atoms, at a fixed lattice. Each cell is a periodic stack of 200 to 350 atoms or so, and a charge's images are corrected for in a model of layered dielectrics. Each charge has the lowest form that a search found near that site with the charge kept at the defect. Where a level lies outside the stack's gap, one of its charges is only metastable, and may lie several eV over a form that gives its carrier to the bands. A layer's band edges are calculated apart, in the same functional on a k-mesh, and lined up by the potential at its inner atoms. They are the bulk material's, and lack a thin layer's confinement, though a monolayer's are those of the lone sheet. A crystal's have r²SCAN's shift from spin–orbit coupling, which nothing else has, and a glass's lie in the tails of its bands. Against 10 measured levels of dangling bonds at Si and SiC under SiO₂, HSE06 was 0.58 eV off on average (28% of the gap). That failed our check, as it did no better between like cases than predicting no change. On Si its +1/0 levels were on average 0.31 eV too low (28%), and its 0/−1 levels 0.13 eV too high (12%). On SiC those of a C adatom over a second-layer C, which may not be the measured centre, were 2.01 eV too high (62%). Against 46 measured levels of main-group defects in bulk crystals, placed in the middle of such stacks' channels, HSE06 gave a value for 43, and was 0.13 eV off on average (7% of the gap). That missed our marks, but beat predicting no change between like cases. Against 24 measured levels of transition metals placed likewise, HSE06 was 0.18 eV off on average (13% of the gap). That passed our check. Against 9 measured levels in insulators, which are less surely assigned, HSE06 gave a value for 7, and was 0.54 eV off on average (8% of the insulator's calculated gap), mostly too low. That missed our marks, but beat predicting no change between like cases. Against 36 measured valence offsets at insulators, HSE06 was 0.73 eV off on average (36% of their size), mostly too low. That missed our marks, but beat predicting no change between like cases. HSE06's isotropic hyperfine couplings were a median of 22% from 9 measured ones. That missed our marks, but beat predicting no change between like cases."}, {"for": ["75%: a dangling bond on Ge, backed by two Si and one Ge, 1.4 Å into the Si₀.₂₅Ge₀.₇₅ from interface 1, relaxed Si₀.₂₅Ge₀.₇₅(001) under SiO₂ (at H107), from the valence edge of Si₀.₂₅Ge₀.₇₅"], "about": "Plane-wave PAW DFT, with waves that fade out about a cutoff of 510 eV and end at 561, the one k-point (¼, ¼, ¼) and 0.01 eV of Gaussian smearing. The meta-GGA r²SCAN and the screened hybrid HSE06 each relaxed all the atoms, at a fixed lattice. Each cell is a periodic stack of 200 to 350 atoms or so, and a charge's images are corrected for in a model of layered dielectrics. Each charge has the lowest form that a search found near that site with the charge kept at the defect. Where a level lies outside the stack's gap, one of its charges is only metastable, and may lie several eV over a form that gives its carrier to the bands. A layer's band edges are calculated apart, in the same functional on a k-mesh, and lined up by the potential at its inner atoms. They are the bulk material's, and lack a thin layer's confinement, though a monolayer's are those of the lone sheet. A crystal's have r²SCAN's shift from spin–orbit coupling, which nothing else has, and a glass's lie in the tails of its bands. Against 10 measured levels of dangling bonds at Si and SiC under SiO₂, HSE06 was 0.58 eV off on average (28% of the gap). That failed our check, as it did no better between like cases than predicting no change. On Si its +1/0 levels were on average 0.31 eV too low (28%), and its 0/−1 levels 0.13 eV too high (12%). On SiC those of a C adatom over a second-layer C, which may not be the measured centre, were 2.01 eV too high (62%). Against 46 measured levels of main-group defects in bulk crystals, placed in the middle of such stacks' channels, HSE06 gave a value for 43, and was 0.13 eV off on average (7% of the gap). That missed our marks, but beat predicting no change between like cases. Against 24 measured levels of transition metals placed likewise, HSE06 was 0.18 eV off on average (13% of the gap). That passed our check. Against 9 measured levels in insulators, which are less surely assigned, HSE06 gave a value for 7, and was 0.54 eV off on average (8% of the insulator's calculated gap), mostly too low. That missed our marks, but beat predicting no change between like cases. Against 36 measured valence offsets at insulators, HSE06 was 0.73 eV off on average (36% of their size), mostly too low. That missed our marks, but beat predicting no change between like cases. HSE06's isotropic hyperfine couplings were a median of 22% from 9 measured ones. That missed our marks, but beat predicting no change between like cases. On SiO₂ on relaxed Si₀.₂₅Ge₀.₇₅(001): The alloy's order has two planes of pure Ge and two of half Ge in turn, which a trend with depth will follow."}], "members": [{"member": "25%: a dangling bond on Ge, backed by two Si and one Ge, 1.4 Å into the Si₀.₇₅Ge₀.₂₅ from interface 1, relaxed Si₀.₇₅Ge₀.₂₅(001) under SiO₂ (at H107), from the valence edge of Si₀.₇₅Ge₀.₂₅", "HSE06": 0.79, "HISS": 1.09, "TASK": 0.68, "r²SCAN": 0.54}, {"member": "50%: a dangling bond on Ge, backed by two Si and one Ge, 1.4 Å into the Si₀.₅Ge₀.₅ from interface 1, relaxed Si₀.₅Ge₀.₅(001) under SiO₂ (at H107), from the valence edge of Si₀.₅Ge₀.₅", "HSE06": 0.61, "HISS": 0.89, "TASK": 0.51, "r²SCAN": 0.37}, {"member": "75%: a dangling bond on Ge, backed by two Si and one Ge, 1.4 Å into the Si₀.₂₅Ge₀.₇₅ from interface 1, relaxed Si₀.₂₅Ge₀.₇₅(001) under SiO₂ (at H107), from the valence edge of Si₀.₂₅Ge₀.₇₅", "HSE06": 0.51, "HISS": 0.78, "TASK": 0.41, "r²SCAN": 0.29}], "agreement": {"margin": 0.05, "HISS against HSE06": {"on_each_member's_sign": {"agree": 3, "disagree": 0}, "on_each_pair's_order": {"agree": 3, "disagree": 0}, "mean_difference": 0.283, "mean_absolute_difference_as_percent_of_the_mean_size": 44.5, "mean_absolute_difference_in_changes_between_members_as_percent_of_their_mean_size": 10.7}, "TASK against HSE06": {"on_each_member's_sign": {"agree": 3, "disagree": 0}, "on_each_pair's_order": {"agree": 3, "disagree": 0}, "mean_difference": -0.103, "mean_absolute_difference_as_percent_of_the_mean_size": 16.2, "mean_absolute_difference_in_changes_between_members_as_percent_of_their_mean_size": 3.6}, "r²SCAN against HSE06": {"on_each_member's_sign": {"agree": 3, "disagree": 0}, "on_each_pair's_order": {"agree": 3, "disagree": 0}, "mean_difference": -0.237, "mean_absolute_difference_as_percent_of_the_mean_size": 37.2, "mean_absolute_difference_in_changes_between_members_as_percent_of_their_mean_size": 10.7}}}, {"quantity": "the formation energy of charge +1, in eV, from the site with its H, with atoms exchanged with their elements and the Fermi level at the valence edge that each member names", "methods_and_checks": [{"for": ["25%: a dangling bond on Ge, backed by two Si and one Ge, 1.4 Å into the Si₀.₇₅Ge₀.₂₅ from interface 1, relaxed Si₀.₇₅Ge₀.₂₅(001) under SiO₂ (at H107), from the valence edge of Si₀.₇₅Ge₀.₂₅"], "about": "Plane-wave PAW DFT, with waves that fade out about a cutoff of 510 eV and end at 561, the one k-point (¼, ¼, ¼) and 0.01 eV of Gaussian smearing. The meta-GGA r²SCAN and the screened hybrid HSE06 each relaxed all the atoms, at a fixed lattice. Each cell is a periodic stack of 200 to 350 atoms or so, and a charge's images are corrected for in a model of layered dielectrics. Each charge has the lowest form that a search found near that site with the charge kept at the defect. Where a level lies outside the stack's gap, one of its charges is only metastable, and may lie several eV over a form that gives its carrier to the bands. A layer's band edges are calculated apart, in the same functional on a k-mesh, and lined up by the potential at its inner atoms. They are the bulk material's, and lack a thin layer's confinement, though a monolayer's are those of the lone sheet. A crystal's have r²SCAN's shift from spin–orbit coupling, which nothing else has, and a glass's lie in the tails of its bands. Against 10 measured levels of dangling bonds at Si and SiC under SiO₂, HSE06 was 0.58 eV off on average (28% of the gap). That failed our check, as it did no better between like cases than predicting no change. On Si its +1/0 levels were on average 0.31 eV too low (28%), and its 0/−1 levels 0.13 eV too high (12%). On SiC those of a C adatom over a second-layer C, which may not be the measured centre, were 2.01 eV too high (62%). Against 46 measured levels of main-group defects in bulk crystals, placed in the middle of such stacks' channels, HSE06 gave a value for 43, and was 0.13 eV off on average (7% of the gap). That missed our marks, but beat predicting no change between like cases. Against 24 measured levels of transition metals placed likewise, HSE06 was 0.18 eV off on average (13% of the gap). That passed our check. Against 9 measured levels in insulators, which are less surely assigned, HSE06 gave a value for 7, and was 0.54 eV off on average (8% of the insulator's calculated gap), mostly too low. That missed our marks, but beat predicting no change between like cases. Against 36 measured valence offsets at insulators, HSE06 was 0.73 eV off on average (36% of their size), mostly too low. That missed our marks, but beat predicting no change between like cases. HSE06's isotropic hyperfine couplings were a median of 22% from 9 measured ones. That missed our marks, but beat predicting no change between like cases. On SiO₂ on relaxed Si₀.₇₅Ge₀.₂₅(001): The alloy's order has two planes of pure Si and two of half Ge in turn, which a trend with depth will follow."}, {"for": ["50%: a dangling bond on Ge, backed by two Si and one Ge, 1.4 Å into the Si₀.₅Ge₀.₅ from interface 1, relaxed Si₀.₅Ge₀.₅(001) under SiO₂ (at H107), from the valence edge of Si₀.₅Ge₀.₅"], "about": "Plane-wave PAW DFT, with waves that fade out about a cutoff of 510 eV and end at 561, the one k-point (¼, ¼, ¼) and 0.01 eV of Gaussian smearing. The meta-GGA r²SCAN and the screened hybrid HSE06 each relaxed all the atoms, at a fixed lattice. Each cell is a periodic stack of 200 to 350 atoms or so, and a charge's images are corrected for in a model of layered dielectrics. Each charge has the lowest form that a search found near that site with the charge kept at the defect. Where a level lies outside the stack's gap, one of its charges is only metastable, and may lie several eV over a form that gives its carrier to the bands. A layer's band edges are calculated apart, in the same functional on a k-mesh, and lined up by the potential at its inner atoms. They are the bulk material's, and lack a thin layer's confinement, though a monolayer's are those of the lone sheet. A crystal's have r²SCAN's shift from spin–orbit coupling, which nothing else has, and a glass's lie in the tails of its bands. Against 10 measured levels of dangling bonds at Si and SiC under SiO₂, HSE06 was 0.58 eV off on average (28% of the gap). That failed our check, as it did no better between like cases than predicting no change. On Si its +1/0 levels were on average 0.31 eV too low (28%), and its 0/−1 levels 0.13 eV too high (12%). On SiC those of a C adatom over a second-layer C, which may not be the measured centre, were 2.01 eV too high (62%). Against 46 measured levels of main-group defects in bulk crystals, placed in the middle of such stacks' channels, HSE06 gave a value for 43, and was 0.13 eV off on average (7% of the gap). That missed our marks, but beat predicting no change between like cases. Against 24 measured levels of transition metals placed likewise, HSE06 was 0.18 eV off on average (13% of the gap). That passed our check. Against 9 measured levels in insulators, which are less surely assigned, HSE06 gave a value for 7, and was 0.54 eV off on average (8% of the insulator's calculated gap), mostly too low. That missed our marks, but beat predicting no change between like cases. Against 36 measured valence offsets at insulators, HSE06 was 0.73 eV off on average (36% of their size), mostly too low. That missed our marks, but beat predicting no change between like cases. HSE06's isotropic hyperfine couplings were a median of 22% from 9 measured ones. That missed our marks, but beat predicting no change between like cases."}, {"for": ["75%: a dangling bond on Ge, backed by two Si and one Ge, 1.4 Å into the Si₀.₂₅Ge₀.₇₅ from interface 1, relaxed Si₀.₂₅Ge₀.₇₅(001) under SiO₂ (at H107), from the valence edge of Si₀.₂₅Ge₀.₇₅"], "about": "Plane-wave PAW DFT, with waves that fade out about a cutoff of 510 eV and end at 561, the one k-point (¼, ¼, ¼) and 0.01 eV of Gaussian smearing. The meta-GGA r²SCAN and the screened hybrid HSE06 each relaxed all the atoms, at a fixed lattice. Each cell is a periodic stack of 200 to 350 atoms or so, and a charge's images are corrected for in a model of layered dielectrics. Each charge has the lowest form that a search found near that site with the charge kept at the defect. Where a level lies outside the stack's gap, one of its charges is only metastable, and may lie several eV over a form that gives its carrier to the bands. A layer's band edges are calculated apart, in the same functional on a k-mesh, and lined up by the potential at its inner atoms. They are the bulk material's, and lack a thin layer's confinement, though a monolayer's are those of the lone sheet. A crystal's have r²SCAN's shift from spin–orbit coupling, which nothing else has, and a glass's lie in the tails of its bands. Against 10 measured levels of dangling bonds at Si and SiC under SiO₂, HSE06 was 0.58 eV off on average (28% of the gap). That failed our check, as it did no better between like cases than predicting no change. On Si its +1/0 levels were on average 0.31 eV too low (28%), and its 0/−1 levels 0.13 eV too high (12%). On SiC those of a C adatom over a second-layer C, which may not be the measured centre, were 2.01 eV too high (62%). Against 46 measured levels of main-group defects in bulk crystals, placed in the middle of such stacks' channels, HSE06 gave a value for 43, and was 0.13 eV off on average (7% of the gap). That missed our marks, but beat predicting no change between like cases. Against 24 measured levels of transition metals placed likewise, HSE06 was 0.18 eV off on average (13% of the gap). That passed our check. Against 9 measured levels in insulators, which are less surely assigned, HSE06 gave a value for 7, and was 0.54 eV off on average (8% of the insulator's calculated gap), mostly too low. That missed our marks, but beat predicting no change between like cases. Against 36 measured valence offsets at insulators, HSE06 was 0.73 eV off on average (36% of their size), mostly too low. That missed our marks, but beat predicting no change between like cases. HSE06's isotropic hyperfine couplings were a median of 22% from 9 measured ones. That missed our marks, but beat predicting no change between like cases. On SiO₂ on relaxed Si₀.₂₅Ge₀.₇₅(001): The alloy's order has two planes of pure Ge and two of half Ge in turn, which a trend with depth will follow."}], "members": [{"member": "25%: a dangling bond on Ge, backed by two Si and one Ge, 1.4 Å into the Si₀.₇₅Ge₀.₂₅ from interface 1, relaxed Si₀.₇₅Ge₀.₂₅(001) under SiO₂ (at H107), from the valence edge of Si₀.₇₅Ge₀.₂₅", "HSE06": 0.6, "HISS": 0.59, "r²SCAN": 0.86}, {"member": "50%: a dangling bond on Ge, backed by two Si and one Ge, 1.4 Å into the Si₀.₅Ge₀.₅ from interface 1, relaxed Si₀.₅Ge₀.₅(001) under SiO₂ (at H107), from the valence edge of Si₀.₅Ge₀.₅", "HSE06": 0.75, "HISS": 0.74, "r²SCAN": 0.98}, {"member": "75%: a dangling bond on Ge, backed by two Si and one Ge, 1.4 Å into the Si₀.₂₅Ge₀.₇₅ from interface 1, relaxed Si₀.₂₅Ge₀.₇₅(001) under SiO₂ (at H107), from the valence edge of Si₀.₂₅Ge₀.₇₅", "HSE06": 0.84, "HISS": 0.84, "r²SCAN": 1.05}], "agreement": {"margin": 0.05, "all methods": {"on_each_member's_sign": {"agree": 3, "disagree": 0}, "on_each_pair's_order": {"agree": 3, "disagree": 0}}, "HISS against HSE06": {"on_each_member's_sign": {"agree": 3, "disagree": 0}, "on_each_pair's_order": {"agree": 3, "disagree": 0}, "mean_difference": -0.00667, "mean_absolute_difference_as_percent_of_the_mean_size": 0.9, "mean_absolute_difference_in_changes_between_members_as_percent_of_their_mean_size": 4.2}, "r²SCAN against HSE06": {"on_each_member's_sign": {"agree": 3, "disagree": 0}, "on_each_pair's_order": {"agree": 3, "disagree": 0}, "mean_difference": 0.233, "mean_absolute_difference_as_percent_of_the_mean_size": 32.0, "mean_absolute_difference_in_changes_between_members_as_percent_of_their_mean_size": 20.8}}}, {"quantity": "the formation energy of charge 0, in eV, from the site with its H, with atoms exchanged with their elements", "methods_and_checks": [{"for": ["25%: a dangling bond on Ge, backed by two Si and one Ge, 1.4 Å into the Si₀.₇₅Ge₀.₂₅ from interface 1, relaxed Si₀.₇₅Ge₀.₂₅(001) under SiO₂ (at H107), from the valence edge of Si₀.₇₅Ge₀.₂₅"], "about": "Plane-wave PAW DFT, with waves that fade out about a cutoff of 510 eV and end at 561, the one k-point (¼, ¼, ¼) and 0.01 eV of Gaussian smearing. The meta-GGA r²SCAN and the screened hybrid HSE06 each relaxed all the atoms, at a fixed lattice. Each cell is a periodic stack of 200 to 350 atoms or so, and a charge's images are corrected for in a model of layered dielectrics. Each charge has the lowest form that a search found near that site with the charge kept at the defect. Where a level lies outside the stack's gap, one of its charges is only metastable, and may lie several eV over a form that gives its carrier to the bands. A layer's band edges are calculated apart, in the same functional on a k-mesh, and lined up by the potential at its inner atoms. They are the bulk material's, and lack a thin layer's confinement, though a monolayer's are those of the lone sheet. A crystal's have r²SCAN's shift from spin–orbit coupling, which nothing else has, and a glass's lie in the tails of its bands. Against 10 measured levels of dangling bonds at Si and SiC under SiO₂, HSE06 was 0.58 eV off on average (28% of the gap). That failed our check, as it did no better between like cases than predicting no change. On Si its +1/0 levels were on average 0.31 eV too low (28%), and its 0/−1 levels 0.13 eV too high (12%). On SiC those of a C adatom over a second-layer C, which may not be the measured centre, were 2.01 eV too high (62%). Against 46 measured levels of main-group defects in bulk crystals, placed in the middle of such stacks' channels, HSE06 gave a value for 43, and was 0.13 eV off on average (7% of the gap). That missed our marks, but beat predicting no change between like cases. Against 24 measured levels of transition metals placed likewise, HSE06 was 0.18 eV off on average (13% of the gap). That passed our check. Against 9 measured levels in insulators, which are less surely assigned, HSE06 gave a value for 7, and was 0.54 eV off on average (8% of the insulator's calculated gap), mostly too low. That missed our marks, but beat predicting no change between like cases. Against 36 measured valence offsets at insulators, HSE06 was 0.73 eV off on average (36% of their size), mostly too low. That missed our marks, but beat predicting no change between like cases. HSE06's isotropic hyperfine couplings were a median of 22% from 9 measured ones. That missed our marks, but beat predicting no change between like cases. On SiO₂ on relaxed Si₀.₇₅Ge₀.₂₅(001): The alloy's order has two planes of pure Si and two of half Ge in turn, which a trend with depth will follow."}, {"for": ["50%: a dangling bond on Ge, backed by two Si and one Ge, 1.4 Å into the Si₀.₅Ge₀.₅ from interface 1, relaxed Si₀.₅Ge₀.₅(001) under SiO₂ (at H107), from the valence edge of Si₀.₅Ge₀.₅"], "about": "Plane-wave PAW DFT, with waves that fade out about a cutoff of 510 eV and end at 561, the one k-point (¼, ¼, ¼) and 0.01 eV of Gaussian smearing. The meta-GGA r²SCAN and the screened hybrid HSE06 each relaxed all the atoms, at a fixed lattice. Each cell is a periodic stack of 200 to 350 atoms or so, and a charge's images are corrected for in a model of layered dielectrics. Each charge has the lowest form that a search found near that site with the charge kept at the defect. Where a level lies outside the stack's gap, one of its charges is only metastable, and may lie several eV over a form that gives its carrier to the bands. A layer's band edges are calculated apart, in the same functional on a k-mesh, and lined up by the potential at its inner atoms. They are the bulk material's, and lack a thin layer's confinement, though a monolayer's are those of the lone sheet. A crystal's have r²SCAN's shift from spin–orbit coupling, which nothing else has, and a glass's lie in the tails of its bands. Against 10 measured levels of dangling bonds at Si and SiC under SiO₂, HSE06 was 0.58 eV off on average (28% of the gap). That failed our check, as it did no better between like cases than predicting no change. On Si its +1/0 levels were on average 0.31 eV too low (28%), and its 0/−1 levels 0.13 eV too high (12%). On SiC those of a C adatom over a second-layer C, which may not be the measured centre, were 2.01 eV too high (62%). Against 46 measured levels of main-group defects in bulk crystals, placed in the middle of such stacks' channels, HSE06 gave a value for 43, and was 0.13 eV off on average (7% of the gap). That missed our marks, but beat predicting no change between like cases. Against 24 measured levels of transition metals placed likewise, HSE06 was 0.18 eV off on average (13% of the gap). That passed our check. Against 9 measured levels in insulators, which are less surely assigned, HSE06 gave a value for 7, and was 0.54 eV off on average (8% of the insulator's calculated gap), mostly too low. That missed our marks, but beat predicting no change between like cases. Against 36 measured valence offsets at insulators, HSE06 was 0.73 eV off on average (36% of their size), mostly too low. That missed our marks, but beat predicting no change between like cases. HSE06's isotropic hyperfine couplings were a median of 22% from 9 measured ones. That missed our marks, but beat predicting no change between like cases."}, {"for": ["75%: a dangling bond on Ge, backed by two Si and one Ge, 1.4 Å into the Si₀.₂₅Ge₀.₇₅ from interface 1, relaxed Si₀.₂₅Ge₀.₇₅(001) under SiO₂ (at H107), from the valence edge of Si₀.₂₅Ge₀.₇₅"], "about": "Plane-wave PAW DFT, with waves that fade out about a cutoff of 510 eV and end at 561, the one k-point (¼, ¼, ¼) and 0.01 eV of Gaussian smearing. The meta-GGA r²SCAN and the screened hybrid HSE06 each relaxed all the atoms, at a fixed lattice. Each cell is a periodic stack of 200 to 350 atoms or so, and a charge's images are corrected for in a model of layered dielectrics. Each charge has the lowest form that a search found near that site with the charge kept at the defect. Where a level lies outside the stack's gap, one of its charges is only metastable, and may lie several eV over a form that gives its carrier to the bands. A layer's band edges are calculated apart, in the same functional on a k-mesh, and lined up by the potential at its inner atoms. They are the bulk material's, and lack a thin layer's confinement, though a monolayer's are those of the lone sheet. A crystal's have r²SCAN's shift from spin–orbit coupling, which nothing else has, and a glass's lie in the tails of its bands. Against 10 measured levels of dangling bonds at Si and SiC under SiO₂, HSE06 was 0.58 eV off on average (28% of the gap). That failed our check, as it did no better between like cases than predicting no change. On Si its +1/0 levels were on average 0.31 eV too low (28%), and its 0/−1 levels 0.13 eV too high (12%). On SiC those of a C adatom over a second-layer C, which may not be the measured centre, were 2.01 eV too high (62%). Against 46 measured levels of main-group defects in bulk crystals, placed in the middle of such stacks' channels, HSE06 gave a value for 43, and was 0.13 eV off on average (7% of the gap). That missed our marks, but beat predicting no change between like cases. Against 24 measured levels of transition metals placed likewise, HSE06 was 0.18 eV off on average (13% of the gap). That passed our check. Against 9 measured levels in insulators, which are less surely assigned, HSE06 gave a value for 7, and was 0.54 eV off on average (8% of the insulator's calculated gap), mostly too low. That missed our marks, but beat predicting no change between like cases. Against 36 measured valence offsets at insulators, HSE06 was 0.73 eV off on average (36% of their size), mostly too low. That missed our marks, but beat predicting no change between like cases. HSE06's isotropic hyperfine couplings were a median of 22% from 9 measured ones. That missed our marks, but beat predicting no change between like cases. On SiO₂ on relaxed Si₀.₂₅Ge₀.₇₅(001): The alloy's order has two planes of pure Ge and two of half Ge in turn, which a trend with depth will follow."}], "members": [{"member": "25%: a dangling bond on Ge, backed by two Si and one Ge, 1.4 Å into the Si₀.₇₅Ge₀.₂₅ from interface 1, relaxed Si₀.₇₅Ge₀.₂₅(001) under SiO₂ (at H107), from the valence edge of Si₀.₇₅Ge₀.₂₅", "HSE06": 0.77, "HISS": 0.87, "r²SCAN": 0.74}, {"member": "50%: a dangling bond on Ge, backed by two Si and one Ge, 1.4 Å into the Si₀.₅Ge₀.₅ from interface 1, relaxed Si₀.₅Ge₀.₅(001) under SiO₂ (at H107), from the valence edge of Si₀.₅Ge₀.₅", "HSE06": 0.78, "HISS": 0.88, "r²SCAN": 0.75}, {"member": "75%: a dangling bond on Ge, backed by two Si and one Ge, 1.4 Å into the Si₀.₂₅Ge₀.₇₅ from interface 1, relaxed Si₀.₂₅Ge₀.₇₅(001) under SiO₂ (at H107), from the valence edge of Si₀.₂₅Ge₀.₇₅", "HSE06": 0.79, "HISS": 0.89, "r²SCAN": 0.77}], "agreement": {"margin": 0.05, "all methods": {"on_each_member's_sign": {"agree": 3, "disagree": 0}, "on_each_pair's_order": {"agree": 0, "disagree": 0, "too_close_to_tell": 3}}, "HISS against HSE06": {"on_each_member's_sign": {"agree": 3, "disagree": 0}, "on_each_pair's_order": {"agree": 0, "disagree": 0, "too_close_to_tell": 3}, "mean_difference": 0.1, "mean_absolute_difference_as_percent_of_the_mean_size": 12.8, "mean_absolute_difference_in_changes_between_members_as_percent_of_their_mean_size": null}, "r²SCAN against HSE06": {"on_each_member's_sign": {"agree": 3, "disagree": 0}, "on_each_pair's_order": {"agree": 0, "disagree": 0, "too_close_to_tell": 3}, "mean_difference": -0.0267, "mean_absolute_difference_as_percent_of_the_mean_size": 3.4, "mean_absolute_difference_in_changes_between_members_as_percent_of_their_mean_size": null}}}, {"quantity": "the formation energy of charge −1, in eV, from the site with its H, with atoms exchanged with their elements and the Fermi level at the valence edge that each member names", "methods_and_checks": [{"for": ["25%: a dangling bond on Ge, backed by two Si and one Ge, 1.4 Å into the Si₀.₇₅Ge₀.₂₅ from interface 1, relaxed Si₀.₇₅Ge₀.₂₅(001) under SiO₂ (at H107), from the valence edge of Si₀.₇₅Ge₀.₂₅"], "about": "Plane-wave PAW DFT, with waves that fade out about a cutoff of 510 eV and end at 561, the one k-point (¼, ¼, ¼) and 0.01 eV of Gaussian smearing. The meta-GGA r²SCAN and the screened hybrid HSE06 each relaxed all the atoms, at a fixed lattice. Each cell is a periodic stack of 200 to 350 atoms or so, and a charge's images are corrected for in a model of layered dielectrics. Each charge has the lowest form that a search found near that site with the charge kept at the defect. Where a level lies outside the stack's gap, one of its charges is only metastable, and may lie several eV over a form that gives its carrier to the bands. A layer's band edges are calculated apart, in the same functional on a k-mesh, and lined up by the potential at its inner atoms. They are the bulk material's, and lack a thin layer's confinement, though a monolayer's are those of the lone sheet. A crystal's have r²SCAN's shift from spin–orbit coupling, which nothing else has, and a glass's lie in the tails of its bands. Against 10 measured levels of dangling bonds at Si and SiC under SiO₂, HSE06 was 0.58 eV off on average (28% of the gap). That failed our check, as it did no better between like cases than predicting no change. On Si its +1/0 levels were on average 0.31 eV too low (28%), and its 0/−1 levels 0.13 eV too high (12%). On SiC those of a C adatom over a second-layer C, which may not be the measured centre, were 2.01 eV too high (62%). Against 46 measured levels of main-group defects in bulk crystals, placed in the middle of such stacks' channels, HSE06 gave a value for 43, and was 0.13 eV off on average (7% of the gap). That missed our marks, but beat predicting no change between like cases. Against 24 measured levels of transition metals placed likewise, HSE06 was 0.18 eV off on average (13% of the gap). That passed our check. Against 9 measured levels in insulators, which are less surely assigned, HSE06 gave a value for 7, and was 0.54 eV off on average (8% of the insulator's calculated gap), mostly too low. That missed our marks, but beat predicting no change between like cases. Against 36 measured valence offsets at insulators, HSE06 was 0.73 eV off on average (36% of their size), mostly too low. That missed our marks, but beat predicting no change between like cases. HSE06's isotropic hyperfine couplings were a median of 22% from 9 measured ones. That missed our marks, but beat predicting no change between like cases. On SiO₂ on relaxed Si₀.₇₅Ge₀.₂₅(001): The alloy's order has two planes of pure Si and two of half Ge in turn, which a trend with depth will follow."}, {"for": ["50%: a dangling bond on Ge, backed by two Si and one Ge, 1.4 Å into the Si₀.₅Ge₀.₅ from interface 1, relaxed Si₀.₅Ge₀.₅(001) under SiO₂ (at H107), from the valence edge of Si₀.₅Ge₀.₅"], "about": "Plane-wave PAW DFT, with waves that fade out about a cutoff of 510 eV and end at 561, the one k-point (¼, ¼, ¼) and 0.01 eV of Gaussian smearing. The meta-GGA r²SCAN and the screened hybrid HSE06 each relaxed all the atoms, at a fixed lattice. Each cell is a periodic stack of 200 to 350 atoms or so, and a charge's images are corrected for in a model of layered dielectrics. Each charge has the lowest form that a search found near that site with the charge kept at the defect. Where a level lies outside the stack's gap, one of its charges is only metastable, and may lie several eV over a form that gives its carrier to the bands. A layer's band edges are calculated apart, in the same functional on a k-mesh, and lined up by the potential at its inner atoms. They are the bulk material's, and lack a thin layer's confinement, though a monolayer's are those of the lone sheet. A crystal's have r²SCAN's shift from spin–orbit coupling, which nothing else has, and a glass's lie in the tails of its bands. Against 10 measured levels of dangling bonds at Si and SiC under SiO₂, HSE06 was 0.58 eV off on average (28% of the gap). That failed our check, as it did no better between like cases than predicting no change. On Si its +1/0 levels were on average 0.31 eV too low (28%), and its 0/−1 levels 0.13 eV too high (12%). On SiC those of a C adatom over a second-layer C, which may not be the measured centre, were 2.01 eV too high (62%). Against 46 measured levels of main-group defects in bulk crystals, placed in the middle of such stacks' channels, HSE06 gave a value for 43, and was 0.13 eV off on average (7% of the gap). That missed our marks, but beat predicting no change between like cases. Against 24 measured levels of transition metals placed likewise, HSE06 was 0.18 eV off on average (13% of the gap). That passed our check. Against 9 measured levels in insulators, which are less surely assigned, HSE06 gave a value for 7, and was 0.54 eV off on average (8% of the insulator's calculated gap), mostly too low. That missed our marks, but beat predicting no change between like cases. Against 36 measured valence offsets at insulators, HSE06 was 0.73 eV off on average (36% of their size), mostly too low. That missed our marks, but beat predicting no change between like cases. HSE06's isotropic hyperfine couplings were a median of 22% from 9 measured ones. That missed our marks, but beat predicting no change between like cases."}, {"for": ["75%: a dangling bond on Ge, backed by two Si and one Ge, 1.4 Å into the Si₀.₂₅Ge₀.₇₅ from interface 1, relaxed Si₀.₂₅Ge₀.₇₅(001) under SiO₂ (at H107), from the valence edge of Si₀.₂₅Ge₀.₇₅"], "about": "Plane-wave PAW DFT, with waves that fade out about a cutoff of 510 eV and end at 561, the one k-point (¼, ¼, ¼) and 0.01 eV of Gaussian smearing. The meta-GGA r²SCAN and the screened hybrid HSE06 each relaxed all the atoms, at a fixed lattice. Each cell is a periodic stack of 200 to 350 atoms or so, and a charge's images are corrected for in a model of layered dielectrics. Each charge has the lowest form that a search found near that site with the charge kept at the defect. Where a level lies outside the stack's gap, one of its charges is only metastable, and may lie several eV over a form that gives its carrier to the bands. A layer's band edges are calculated apart, in the same functional on a k-mesh, and lined up by the potential at its inner atoms. They are the bulk material's, and lack a thin layer's confinement, though a monolayer's are those of the lone sheet. A crystal's have r²SCAN's shift from spin–orbit coupling, which nothing else has, and a glass's lie in the tails of its bands. Against 10 measured levels of dangling bonds at Si and SiC under SiO₂, HSE06 was 0.58 eV off on average (28% of the gap). That failed our check, as it did no better between like cases than predicting no change. On Si its +1/0 levels were on average 0.31 eV too low (28%), and its 0/−1 levels 0.13 eV too high (12%). On SiC those of a C adatom over a second-layer C, which may not be the measured centre, were 2.01 eV too high (62%). Against 46 measured levels of main-group defects in bulk crystals, placed in the middle of such stacks' channels, HSE06 gave a value for 43, and was 0.13 eV off on average (7% of the gap). That missed our marks, but beat predicting no change between like cases. Against 24 measured levels of transition metals placed likewise, HSE06 was 0.18 eV off on average (13% of the gap). That passed our check. Against 9 measured levels in insulators, which are less surely assigned, HSE06 gave a value for 7, and was 0.54 eV off on average (8% of the insulator's calculated gap), mostly too low. That missed our marks, but beat predicting no change between like cases. Against 36 measured valence offsets at insulators, HSE06 was 0.73 eV off on average (36% of their size), mostly too low. That missed our marks, but beat predicting no change between like cases. HSE06's isotropic hyperfine couplings were a median of 22% from 9 measured ones. That missed our marks, but beat predicting no change between like cases. On SiO₂ on relaxed Si₀.₂₅Ge₀.₇₅(001): The alloy's order has two planes of pure Ge and two of half Ge in turn, which a trend with depth will follow."}], "members": [{"member": "25%: a dangling bond on Ge, backed by two Si and one Ge, 1.4 Å into the Si₀.₇₅Ge₀.₂₅ from interface 1, relaxed Si₀.₇₅Ge₀.₂₅(001) under SiO₂ (at H107), from the valence edge of Si₀.₇₅Ge₀.₂₅", "HSE06": 1.56, "HISS": 1.96, "r²SCAN": 1.28}, {"member": "50%: a dangling bond on Ge, backed by two Si and one Ge, 1.4 Å into the Si₀.₅Ge₀.₅ from interface 1, relaxed Si₀.₅Ge₀.₅(001) under SiO₂ (at H107), from the valence edge of Si₀.₅Ge₀.₅", "HSE06": 1.39, "HISS": 1.77, "r²SCAN": 1.13}, {"member": "75%: a dangling bond on Ge, backed by two Si and one Ge, 1.4 Å into the Si₀.₂₅Ge₀.₇₅ from interface 1, relaxed Si₀.₂₅Ge₀.₇₅(001) under SiO₂ (at H107), from the valence edge of Si₀.₂₅Ge₀.₇₅", "HSE06": 1.31, "HISS": 1.67, "r²SCAN": 1.05}], "agreement": {"margin": 0.05, "all methods": {"on_each_member's_sign": {"agree": 3, "disagree": 0}, "on_each_pair's_order": {"agree": 3, "disagree": 0}}, "HISS against HSE06": {"on_each_member's_sign": {"agree": 3, "disagree": 0}, "on_each_pair's_order": {"agree": 3, "disagree": 0}, "mean_difference": 0.38, "mean_absolute_difference_as_percent_of_the_mean_size": 26.8, "mean_absolute_difference_in_changes_between_members_as_percent_of_their_mean_size": 16.0}, "r²SCAN against HSE06": {"on_each_member's_sign": {"agree": 3, "disagree": 0}, "on_each_pair's_order": {"agree": 3, "disagree": 0}, "mean_difference": -0.267, "mean_absolute_difference_as_percent_of_the_mean_size": 18.8, "mean_absolute_difference_in_changes_between_members_as_percent_of_their_mean_size": 8.0}}}]}